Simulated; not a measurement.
{"formula": "MgCdS2", "space_group": "P-4m2", "property": "band gap", "method": {"name": "HSE06, without phonons or spin–orbit coupling, but for the values that name the coupling", "program": "dft", "known_error": "In our tests on 150 semiconductors to which it gave 1 to 4 eV, HSE06 missed the measured gap by 0.3 eV on average, and was up to about 1 eV too narrow in ionic ones."}, "caution": "The crystal's structure or ground state is in some doubt; see the notes after the results.", "values": {"band_gap_eV": 3.15, "gap_type": "direct", "valence_top_at": "Γ", "conduction_bottom_at": "Γ", "least_direct_gap_eV": 3.15, "band_gap_with_spin_orbit_eV": 3.13}, "structure": {"cell": {"a": 4.086, "c": 5.744}, "sites": [["Mg", "1a", 0, 0, 0], ["Cd", "1c", 0.5, 0.5, 0.5], ["S", "2g", 0, 0.5, 0.2366]], "relaxed_in": "r²SCAN", "starting_structure": "a calculated one from the Alexandria database"}, "ground_state": {"method": "r²SCAN", "program": "dft", "energy_above_hull_meV_per_atom": 17, "band_gap_eV": 2.63, "magnetic_order": "none"}, "notes_on_the_results": {"notes": ["The gap with spin–orbit coupling is HSE06's, less the 0.02 eV that the coupling takes from the gap in r²SCAN on this structure.", "The remaining notes are on the crystal's structure and ground state.", "Learned potentials relaxed some other structures of this formula and put them higher, and DFT didn't calculate them, so one may still be lower."]}, "run_times": {"this_property": ["HSE06 single point with band energies (4 atoms, 108 k-points, bands at 1 k-point): 36 s on 16 vCPUs (Intel Xeon).", "r²SCAN+SOC single point with band energies (4 atoms, 96 k-points, with a search for the band edges): 8 s on 16 vCPUs (AMD EPYC).", "Together these used 12 vCPU-minutes.", "Of these, the runs added for a study of the band edges with spin–orbit coupling used 2.1 vCPU-minutes."]}}